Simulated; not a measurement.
{"formula": "SrYFe2O6", "space_group": "Pmn2_1", "property": "band gap", "method": {"name": "HSE06, without phonons or spin–orbit coupling", "program": "dft", "known_error": "In our tests on 44 magnetic insulators of 3d metals, HSE06 missed the measured gap, mostly an edge of absorption, by 0.7 eV on average, and was usually too wide."}, "notes": ["Whether the gap is direct is judged in the zone of the magnetic cell, which is twice as large as the crystal's primitive cell and folds its bands.", "HSE06 can hold up moments and open a false gap in a compound that is really a metal, as many with one d electron or a mixed valence are.", "The remaining notes are on the crystal's structure and ground state.", "r²SCAN+U can choose the wrong magnetic order, or give one to a crystal that really has none."], "caution": "The crystal's structure or ground state is in some doubt; see the notes after the results.", "values": {"band_gap_eV": 0.08, "gap_type": "indirect", "least_direct_gap_eV": 0.13, "sizes_of_the_largest_moments_within_atomic_spheres_μB": {"Fe": 3.75, "O": 0.12}}, "structure": {"cell": {"a": 7.606, "b": 5.568, "c": 5.39}, "sites": [["Sr", "2a", 0, 0.2224, 0], ["Y", "2a", 0, 0.684, 0.4806], ["Fe", "4b", 0.2491, 0.7618, 0.9935], ["O", "2a", 0, 0.2749, 0.5474], ["O", "2a", 0, 0.7665, 0.8969], ["O", "4b", 0.2012, 0.9442, 0.2977], ["O", "4b", 0.2191, 0.4725, 0.2245]], "relaxed_in": "r²SCAN+U (U = 2.5 eV on Fe)", "starting_structure": "a guess, made by putting other elements into another crystal's structure, and relaxing or resizing it with learned potentials"}, "ground_state": {"method": "r²SCAN+U", "program": "dft", "energy_above_hull_meV_per_atom": 36, "band_gap_eV": 0.0, "magnetic_order": "antiferromagnetic"}, "notes_on_the_results": {"notes": ["The remaining notes are on the crystal's structure and ground state.", "The crystal comes out as a metal with its U, which suits insulators: a U favours moments, and an order of charges or orbitals that would open a gap can be missed."]}, "run_times": {"this_property": ["HSE06 single point with band energies, 5 runs (40 atoms, 32 k-points, spin-polarised): from 1.8 min (bands at 4 k-points) to 5.0 min (bands at 6 k-points) on 32 vCPUs, summing to 15 min.", "PBEsol+U single point, 2 runs (40 atoms, 8 k-points, spin-polarised): 18 to 19 s each on 4 vCPUs (AMD EPYC).", "PBEsol+U search for the lowest filling of the orbitals (40 atoms, 8 k-points, spin-polarised, light settings): 34 s on 4 vCPUs (AMD EPYC).", "Together these used 8.0 vCPU-hours."]}}